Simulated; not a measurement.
{"formula": "Sc3NbMn8", "space_group": "P1", "property": "Bader charges", "method": {"name": "r²SCAN, with Bader's analysis of the density", "program": "our DFT code", "known_error": "In our tests on over 100 crystals, our DFT code's and VASP's mean charges of an element differed by 0.01 e in the median, and by about 0.3 e at most, in perchlorates, where our DFT code's match a calculation with all the electrons."}, "notes": ["Sites are numbered by element in the order of the structure's list, and are given only where an element's atoms differ by 0.05 e or more.", "A Bader charge is not an oxidation state: in a salt it's usually smaller, and in an alloy it also counts how the atoms share the space.", "Our own script averages the atoms' charges, and gives any maximum of the density on a bond between two like atoms of a non-metal or metalloid to those atoms.", "Electrons between the atoms, as in an electride, count as an atom's unless the density has a maximum there.", "The remaining notes are on the crystal's structure and ground state.", "r²SCAN can give a metal moments that are too large, or that the real one lacks, and can choose the wrong order.", "r²SCAN's large moments on Mn made several metals' volumes over 5% too large in our tests."], "values": {"mean_charges_e": {"Sc": 1.44, "Nb": 0.33, "Mn": -0.58}, "charges_of_unlike_sites_e": {"Mn1": -0.61, "Mn2": -0.59, "Mn3": -0.74, "Mn4": -0.46, "Mn5": -0.54, "Mn6": -0.54, "Mn7": -0.6, "Mn8": -0.57}, "mean_basin_volumes_Å3": {"Sc": 11.8, "Nb": 19.5, "Mn": 17.6}}, "structure": {"cell": {"a": 5.166, "b": 5.177, "c": 8.929, "alpha": 89.28, "beta": 73.41, "gamma": 60.17}, "sites": [["Sc", "1a", 0, 0, 0], ["Sc", "1a", 0.0256, 0.4927, 0.5111], ["Sc", "1a", 0.7519, 0.1273, 0.3786], ["Nb", "1a", 0.7977, 0.6081, 0.8803], ["Mn", "1a", 0.371, 0.0554, 0.1857], ["Mn", "1a", 0.387, 0.5677, 0.1811], ["Mn", "1a", 0.3901, 0.8088, 0.4421], ["Mn", "1a", 0.3905, 0.3122, 0.9409], ["Mn", "1a", 0.3984, 0.0461, 0.7044], ["Mn", "1a", 0.4036, 0.559, 0.6956], ["Mn", "1a", 0.886, 0.5575, 0.1908], ["Mn", "1a", 0.8933, 0.0659, 0.6935]], "relaxed_in": "r²SCAN", "starting_structure": "a calculated one from the Alexandria database"}, "ground_state": {"method": "r²SCAN", "program": "our DFT code", "energy_above_hull_meV_per_atom": 22, "magnetic_order": "antiferromagnetic"}, "notes_on_the_results": {"notes": ["The remaining notes are on the crystal's structure and ground state.", "The crystal's relaxation began in space group R3m with 12 atoms in the primitive cell, and didn't keep that symmetry."]}, "run_times": {"this_property": ["Our DFT code, r²SCAN single point with Bader charges (24 atoms, 250 k-points, spin-polarised): 6.8 min on 16 vCPUs (AMD EPYC)."]}}